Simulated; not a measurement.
{"formula": "V2Cl3F", "space_group": "C2/m", "property": "magnetic ordering temperature, exchange couplings and magnons", "method": {"name": "r²SCAN+U+rVV10 (U = 1 eV on V) fit to collinear orders' energies, with a classical Monte Carlo", "program": "The DFT code and UppASD 6.0.2", "known_error": "On oxides and fluorides with a U it was mostly too low, and came within a quarter of the measured ordering temperature for 7 of 9 in our first test but only 1 of 11 in a second, where it gave 0.1 to 2 times the measured one, and it was far too high for a ferromagnetic iodide."}, "notes": ["These values belong to the calculated collinear order, which may well not be the real one, and another order would have others.", "The couplings are from the energies of collinear orders, with the relaxed crystal held. 15 runs were made, in cells of up to 24 atoms. The k-meshes have 20 to 48 points.", "The model leaves out anisotropy, which can hold a collinear order against a small gain.", "The Curie–Weiss temperature is much rougher than an ordering temperature, and can have the wrong sign where couplings compete.", "A coupling's neighbours are the number of such pairs that an atom of its first site has, on average.", "With the same couplings, quantum spins S would have mean-field and Curie–Weiss temperatures (S + 1)/S times as large as these classical ones.", "With a U the couplings and magnons may still be too strong. Classical spins order too low, which can hide that in the temperature.", "An element's sites are numbered as they come in the structure.", "The remaining notes are on the crystal's structure and ground state.", "A non-collinear magnetic order, of which none was calculated, may be lower.", "In our tests on five chlorides and bromides, the gap in r²SCAN with a U was up to 1.5 eV too narrow. We have tested no fluoride, whose gap may be several eV too narrow.", "r²SCAN+U+rVV10 can choose the wrong magnetic order, or give one to a crystal that really has none."], "caution": "Some of these results are doubtful; see the notes after them.", "structure": {"cell": {"a": 15.63, "b": 3.519, "c": 11.586, "beta": 127.32}, "sites": [["V", "4i", 0.2303, 0, 0.1116], ["V", "4i", 0.2685, 0, 0.6419], ["Cl", "4i", 0.1097, 0, 0.1838], ["Cl", "4i", 0.3594, 0, 0.524], ["Cl", "4i", 0.3714, 0, 0.0776], ["F", "4i", 0.2043, 0, 0.7553]], "relaxed_in": "r²SCAN+U+rVV10 (U = 1 eV on V)", "starting_structure": "a calculated one from the Alexandria database"}, "values": {"neel_temperature_K": 49, "mean_field_temperature_K": 188, "curie_weiss_temperature_K": -303, "model_keeps_the_order": false, "magnon_bandwidth_meV": null, "mean_spins_with_what_they_induce_μB": {"V1": 3.0, "V2": 3.0}, "chief_couplings": [{"pair": "V1–V2", "distance_Å": 3.35, "neighbours": 2, "spins": "opposed", "J_meV": -8.3}, {"pair": "V1–V2", "distance_Å": 5.8, "neighbours": 1, "spins": "parallel", "J_meV": -0.35}, {"pair": "V1–V2", "distance_Å": 5.82, "neighbours": 1, "spins": "parallel", "J_meV": -0.21}, {"pair": "V2–V2", "distance_Å": 3.45, "neighbours": 2, "spins": "opposed", "J_meV": -25.7}, {"pair": "V2–V2", "distance_Å": 3.52, "neighbours": 2, "spins": "parallel", "J_meV": -14.1}, {"pair": "V1–V1", "distance_Å": 3.48, "neighbours": 2, "spins": "opposed", "J_meV": -20.3}, {"pair": "V1–V1", "distance_Å": 3.52, "neighbours": 2, "spins": "parallel", "J_meV": -1.0}, {"pair": "V1–V1", "distance_Å": 5.99, "neighbours": 1, "spins": "opposed", "J_meV": -0.09}]}, "ground_state": {"method": "r²SCAN+U+rVV10", "program": "dft", "energy_above_hull_meV_per_atom": 52, "magnetic_order": "antiferromagnetic"}, "notes_on_the_results": {"notes": ["They are fitted to E = −Σ J e·e over pairs of unit vectors, so a positive J favours parallel spins. There are 8 couplings, out to 6.0 Å, which take in those of longer bonds. The fit has no separate term for one bond within that reach, at 6.00 Å, so its coupling is either missing or taken in by others. The model lacks a coupling between spins two steps apart along a row of neighbours, at 7.0 Å, which no order in a merely doubled cell can show. The fit misses the energies by 0.02 meV per spin, where those energies span 63 meV per spin.", "All of one atom's couplings add up to: V1 +54.6, V2 +39.1 meV. In such a sum each counts as positive where it favours this order. In the model, parallel spins lie 63 meV per spin above this order, with the structure held.", "Cooled in UppASD, the model ends in a spiral or canted state, 0.10 meV per spin below this order. That gain is 0.4% of the cooled state's energy. In that state the V2–V2 pairs at 3.45 Å that are opposed in this order have a mean cosine of −0.87, and the V2–V2 pairs at 3.52 Å that are parallel in this order have a mean cosine of +0.59.", "In a classical Monte Carlo (UppASD) the cooled state orders at 49 K, against 188 K in mean field. That state isn't the collinear order that was calculated, but is nearly level with it and has no net moment either, so its temperatures are taken for the crystal's. In one direction its order has next to no stiffness, since its layers or chains are hardly coupled or since couplings cancel, and a lone layer or chain of such spins never quite orders. So the Monte Carlo's figure is only an estimate: the temperature at which the order spreads across the finite sample that was simulated, or across one of its layers. Whether and where the real crystal orders would depend on its anisotropy and on quantum fluctuations, which are left out."]}, "run_times": {"this_property": ["r²SCAN+U+rVV10 single point, 4 runs (12 atoms, 48 k-points, spin-polarised): 26 to 46 s each on 4 vCPUs (Intel Xeon), summing to 2.5 min.", "r²SCAN+U+rVV10 single point, 11 runs (24 atoms, spin-polarised): from 11 s (20 k-points) to 41 s (24 k-points) on 16 vCPUs (Intel Xeon), summing to 3.1 min.", "UppASD, classical Heisenberg Monte Carlo temperature scan with the model's ground state (4 spins and 17 couplings per cell, supercells of some thousands of spins): 57 s on 16 vCPUs (AMD EPYC).", "Together these used 75 vCPU-minutes."]}}